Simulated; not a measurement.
{"formula": "Ca12Al14O33", "space_group": "I-4", "property": "the phonon spectrum, its stability, and the vibrational entropy and zero-point energy", "method": {"name": "harmonic phonons, starting from the crystal as relaxed in r²SCAN", "program": "dft", "settings": {"functional": "PBEsol"}, "run_in": "PBEsol", "as_run": ["The crystal was first relaxed again in that method, from 14.53 to 14.49 Å³ per atom.", "The LO–TO splitting is from Born charges and ε∞ found by perturbation theory with PBEsol."], "by_quantity": ["standard entropy: PBEsol, harmonic, at 298 K, on the crystal relaxed again in that", "heat capacity: PBEsol, harmonic, at constant volume, at 298 K, on the crystal relaxed again in that", "highest phonon at Γ without LO–TO splitting: PBEsol, harmonic, on the crystal relaxed again in that"], "in_general": "Force constants come from frozen waves, after relaxing the crystal again if the functional is another, and the LO–TO splitting from Born charges. Anharmonicity is left out, so a structure that heat keeps stable can have imaginary modes. Soft modes depend strongly on the cell, and therefore on the functional. Nine in ten simple crystals' entropies lie within 6% of measured ones (76 tests; CRC Handbook; Robie and Hemingway, 1995). The DFT code gives the forces and Born charges. Our own scripts find the force constants and frequencies at the calculated wavevectors. phonopy interpolates between them, and the scripts sum over its modes.", "caveats": ["The real crystal has an extra oxide ion in a sixth of its cages, at random. This is an ordered model of it."]}, "notes": ["Harmonic phonons with PBEsol, by frozen waves at 2 distinct wavevectors, interpolated by phonopy from a superlattice that is at least 11 Å across. The crystal was first relaxed again in that method, from 14.53 to 14.49 Å³ per atom. The LO–TO splitting is from Born charges and ε∞ found by perturbation theory with PBEsol.", "Dispersion: the lowest and highest modes' frequencies in cm⁻¹ along three lines from Γ, in the reciprocal axes of the conventional cell, up to the wave that doubles the primitive cell. A point with * is interpolated. At ζ = 0 the modes have the field of a long wave along that line."], "values": {"has_no_imaginary_phonon_by_PBEsol": true, "lowest_optical_phonon_at_Γ_(negative_if_imaginary)_by_PBEsol_in_cm⁻¹": 18, "highest_phonon_at_Γ_without_the_LO_shift_by_PBEsol_in_cm⁻¹": 911, "lowest_phonon_among_the_waves_that_double_the_cell_(negative_if_imaginary)_by_PBEsol_in_cm⁻¹": 43, "most_imaginary_phonon_(negative_or_0_if_there_is_none)_by_PBEsol_in_cm⁻¹": 0, "top_of_the_phonon_spectrum_by_PBEsol_in_cm⁻¹": 912, "mean_phonon_frequency_by_PBEsol_in_cm⁻¹": 405, "ratio_of_the_lowest_phonon_gap's_upper_edge_to_its_lower_(1_if_there_is_no_gap)_by_PBEsol": 1.02, "zero-point_energy_by_PBEsol_in_meV_per_atom": 75.3, "vibrational_entropy_at_298_K_by_PBEsol_in_J/(K·mol_of_atoms)": 17.7, "harmonic_heat_capacity_at_298_K_by_PBEsol_in_J/(K·mol_of_atoms)": 18.0}, "structure": {"cell": {"a": 12.002, "c": 11.903}, "sites": [["Ca", "4e", 0, 0, 0.3213], ["Ca", "4f", 0, 0.5, 0.5144], ["Ca", "8g", 0.1113, 0.2468, 0.1227], ["Ca", "8g", 0.1352, 0.7543, 0.6232], ["Al", "2a", 0, 0, 0], ["Al", "2c", 0, 0.5, 0.25], ["Al", "8g", 0.0165, 0.7692, 0.8567], ["Al", "8g", 0.0181, 0.7304, 0.3925], ["Al", "8g", 0.1259, 0.2504, 0.6256], ["O", "2b", 0, 0, 0.5], ["O", "8g", 0.0353, 0.192, 0.7232], ["O", "8g", 0.0373, 0.308, 0.5249], ["O", "8g", 0.058, 0.5972, 0.3411], ["O", "8g", 0.0594, 0.8932, 0.9207], ["O", "8g", 0.0675, 0.3181, 0.9364], ["O", "8g", 0.0691, 0.1938, 0.3068], ["O", "8g", 0.1473, 0.7114, 0.816], ["O", "8g", 0.1534, 0.7797, 0.4273]], "relaxed_in": "r²SCAN", "starting_structure": "a calculated one from the Alexandria database"}, "notes_on_the_results": {"notes": ["Structure in PBEsol: {\"group\": \"I-4\", \"cell\": {\"a\": 11.993, \"c\": 11.892}, \"sites\": [[\"Ca\", \"4e\", 0, 0, 0.3221], [\"Ca\", \"4f\", 0, 0.5, 0.5135], [\"Ca\", \"8g\", 0.1123, 0.2472, 0.1232], [\"Ca\", \"8g\", 0.1347, 0.7535, 0.6234], [\"Al\", \"2a\", 0, 0, 0], [\"Al\", \"2c\", 0, 0.5, 0.25], [\"Al\", \"8g\", 0.0167, 0.7693, 0.8572], [\"Al\", \"8g\", 0.0178, 0.7308, 0.3928], [\"Al\", \"8g\", 0.1258, 0.2502, 0.6258], [\"O\", \"2b\", 0, 0, 0.5], [\"O\", \"8g\", 0.0348, 0.1905, 0.7232], [\"O\", \"8g\", 0.0364, 0.3093, 0.526], [\"O\", \"8g\", 0.0588, 0.597, 0.3416], [\"O\", \"8g\", 0.0615, 0.8934, 0.9211], [\"O\", \"8g\", 0.0676, 0.3186, 0.9371], [\"O\", \"8g\", 0.0702, 0.1933, 0.3069], [\"O\", \"8g\", 0.148, 0.712, 0.8147], [\"O\", \"8g\", 0.1538, 0.7792, 0.4286]]} Neighbours: Ca1 has 5 O (1 at 2.12, 2 at 2.38 and 2 at 2.47 Å) [distorted CaO₅ square pyramid; 2 more O at 3.25 Å]. Ca2, Ca3 and Ca4 have 6 O at 2.29 to 2.53 Å [distorted CaO₆ trigonal prism]. Al1, Al2, Al3 and Al5 have 4 O at 1.74 to 1.79 Å [AlO₄ tetrahedron, angles 99 to 117°]. Al4 has 4 O (1 at 1.73 and 3 at 1.78 Å) [AlO₄ tetrahedron, angles 97 to 122°]. O1 has 2 Ca at 2.12 Å (180° apart). O2, O3, O4, O8 and O9 have 2 Al at 1.74 to 1.79 Å (135 to 137° apart) and 2 Ca at 2.33 to 2.53 Å. O5 has 2 Al at 1.75 and 1.76 Å (136° apart) and 1 Ca at 2.29 Å. O6 and O7 have 1 Al at 1.73 to 1.74 Å and 3 Ca at 2.33 to 2.47 Å. The shortest Ca–Al distance is 3.09 Å, Al–Al 3.25 Å and Ca–Ca 3.43 Å.", "Stability: no mode is imaginary at the wavevectors that were calculated, and the interpolation finds none between them, though it can miss a weak instability to a uniform strain.", "At Γ the optical modes are at 18 (×2), 71, 72 (×2), 101, 119 (×2), 133 (×2), 133, 138, 143, 148 (×2), 152, 152, 153 (×2), 155, 157, 163 (×2), 167, 170, 171 (×2), 173, 177, 179 (×2), 180, 181, 181, 187 (×2), 200 (×2), 200, 203, 209 (×2), 214, 218 (×2), 229, 231 (×2), 232, 233, 241, 242, 244 (×2), 245, 253 (×3), 257, 258 (×2), 261, 263, 265 (×2), 268, 270, 272 (×2), 278, 285 (×2), 286, 286, 295, 299 (×2), 302, 307, 307 (×2), 314, 323, 330 (×2), 332, 338, 339 (×2), 342, 348, 349 (×2), 364, 369 (×2), 375, 375, 385 (×2), 389, 396, 397, 399 (×2), 402, 405 (×2), 410, 422, 425 (×2), 426, 429, 432, 440 (×2), 492 (×2), 501, 504, 508, 528, 550, 559 (×2), 561, 563, 573 (×2), 582, 592 (×2), 594, 605 (×2), 606, 617, 620, 626, 637 (×2), 751, 762 (×2), 764, 795, 795 (×2), 800, 805 (×2), 806, 818 (×2), 824, 835, 835 (×2), 835, 836, 856, 862, 864, 864 (×2), 871, 877 (×2), 893, 896, 907 (×2) and 911 cm⁻¹. That is without the field of a longitudinal wave, with which the highest is 912 cm⁻¹. No mode elsewhere is higher.", "On the zone's boundary, where a wave doubles the cell, the lowest mode at each point is 43 cm⁻¹ at q = (0, 0, 1). The softest has 83% of its kinetic energy on O and 15% on Ca, and moves the atoms mostly perpendicular to c. O moves furthest. Here q is in the reciprocal axes of the conventional cell.", "Branches, with each element's share of their kinetic energy: 120 from 0 to 474 cm⁻¹ (53% O, 30% Ca, 17% Al); 6 from 485 to 529 cm⁻¹ (61% O, 37% Al); 19 from 544 to 641 cm⁻¹ (52% Al, 46% O); 4 from 751 to 777 cm⁻¹ (61% O, 39% Al); 14 from 789 to 840 cm⁻¹ (70% O, 30% Al); 14 from 856 to 912 cm⁻¹ (78% O, 22% Al). The widest gap between them spans 110 cm⁻¹. The lowest gap runs from 474 to 485 cm⁻¹, and the frequency of its upper edge is 1.02 times that of its lower edge.", "The mean frequency is 405 cm⁻¹. By element it is 213 for Ca, 480 for Al and 443 for O. At 298 K the root-mean-square displacement along one axis, averaged over all directions, is 0.090 Å for Ca, 0.072 Å for Al and 0.116 Å for O. No displacement here counts as a value, and each may be far off, since they rest on a mode that is too near zero beside the calculation's noise.", "The zero-point energy is 75.3 meV per atom, and the vibrational free energy, with it, is 51 meV per atom at 298 K, −29 at 600 K and −188 at 1000 K. At 298 K the entropy is 17.7 and the heat capacity at constant volume 18.0 J/(K·mol of atoms), which is 72% of 3R. These leave out anharmonicity and thermal expansion.", "Along (ζ, 0, 0), ζ = 0: 0 (×3), 18, 52, 71, 72, 75, 101, 119, 120, 133, 133, 133, 138, 143, 148 (×2), …, 896, 897, 907, 911, 911; ζ = 1/2*: 35, 51, 55, 59, 74, 77, 84, 107, 108, 112, 115, 119, 121, 125, 128, …, 894, 898, 906, 907, 908; ζ = 1: 43 (×2), 74 (×2), 74, 95, 98, 99, 105 (×2), 107, 112 (×2), 117 (×2), 122 (×2), 148 (×2), 149, 154 (×2), 159, …, 889, 897, 898, 903, 903 (×2).", "Along (ζ, ζ, 0), ζ = 0: as above; ζ = 1/4*: 24, 41, 46, 57, 72, 74, 78, 82, 106, 111, 120, 122, 126, 130, 132, …, 894, 899, 906, 908, 911; ζ = 1/2*: 28, 59, 69, 71, 84, 84, 89, 90, 95, 112, 116, 122, 126, 127, 131, …, 897, 898, 903, 905, 912.", "Along (0, 0, ζ), ζ = 0: 0 (×3), 18 (×2), 72 (×2), 72, 101, 119 (×2), 133 (×2), 133, 139, 143, 148 (×2), 152, 152, 153 (×2), 155, …, 892, 893, 899, 907 (×2), 912; ζ = 1/2*: 31 (×2), 55 (×2), 74, 78 (×2), 106, 109, 113, 117 (×2), 125, 128 (×2), 135 (×2), 136, 138, 147 (×2), 155 (×2), …, 891, 892, 899, 905 (×2), 909; ζ = 1: 43 (×2), 74 (×2), 74, 95, 98, 99, 105 (×2), 107, 112 (×2), 117 (×2), 122 (×2), 148 (×2), 149, 154 (×2), 159, …, 889, 897, 898, 903, 903 (×2)."]}, "run_times": {"this_calculation": ["PBEsol single point (59 atoms, 16 k-points): 35 s on 4 vCPUs (AMD EPYC).", "PBEsol single point, 140 runs: from 15 s (59 atoms, 32 k-points) to 1.8 min (118 atoms, 16 k-points) on 16 vCPUs, summing to 88 min.", "PBEsol relaxation (59 atoms, 16 k-points, 5 steps): 23 s on 16 vCPUs (AMD EPYC).", "PBEsol single point with band energies, 2 runs (59 atoms, 16 k-points): 19 s (bands at 14 k-points) and 21 s (bands at 3 k-points) on 16 vCPUs.", "PBEsol DFPT permittivity and Born charges with their ground state (59 atoms, 3×3×3 k-mesh, further k-points of its own for the field's response): 81 s on 16 vCPUs (Intel Xeon).", "phonopy, phonon spectrum and thermal properties from given force constants (59 atoms): 14 s on 4 vCPUs (AMD EPYC).", "phonopy, phonon dispersion from given force constants (59 atoms): 2 s on 4 vCPUs (AMD EPYC).", "Together these used 24 vCPU-hours."]}}